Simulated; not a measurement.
{"formula": "Ba4SnF10", "space_group": "I4/m", "property": "shifts of the vibrations at Γ with pressure", "method": {"name": "harmonic modes at Γ, from force constants by perturbation theory in r²SCAN, in cells with 2% less and more volume, with the shape and atoms relaxed", "program": "The DFT code, with our own scripts for the modes and their slopes", "known_error": "In our tests on 14 insulators without moments, half of 62 measured slopes, all under 10 cm⁻¹ per GPa, were met within 0.4, and nine in ten within 1.1."}, "notes": ["A Grüneisen parameter is −d ln ν/d ln V, and a slope is that times the frequency over the bulk modulus, both at zero pressure and 0 K.", "A line whose frequency is imaginary or zero is given no shift.", "In our tests, two codes' Grüneisen parameters differed by up to 0.15 for lines above 170 cm⁻¹, and mostly by up to 0.4 for those from 90 to 150, and none under 90 was compared. For a line near 90 cm⁻¹ that pressure softens fast, they were −5.9 and −4.4.", "Polar modes are taken at their transverse frequencies.", "A negative frequency is an imaginary one.", "Wavevectors q are in the reciprocal axes of the conventional cell.", "The values leave out spin–orbit coupling.", "The remaining notes are on the crystal's structure and ground state.", "The gap of a halide in r²SCAN is typically 25 to 35% too narrow, by our tests."], "caution": "Some of these results are doubtful; see the notes after them.", "values": {"highest_mode_slope_cm-1_per_GPa": null, "highest_mode_gruneisen_parameter": null, "least_gruneisen_parameter_of_modes_from_50_cm-1": null, "modes": [{"frequency_cm-1": -89, "symmetry": "Au", "allowed_in": "infrared", "gruneisen_parameter": null, "slope_cm-1_per_GPa": null, "kinetic_energy_and_motion": "F 68%, Sn 32%"}, {"frequency_cm-1": -64, "symmetry": "Eu", "allowed_in": "infrared", "gruneisen_parameter": null, "slope_cm-1_per_GPa": null, "kinetic_energy_and_motion": "F 51%, Sn 43%"}, {"frequency_cm-1": 88, "symmetry": "Bg", "allowed_in": "Raman", "gruneisen_parameter": null, "slope_cm-1_per_GPa": null, "kinetic_energy_and_motion": "Ba 94%"}, {"frequency_cm-1": 88, "symmetry": "Ag", "allowed_in": "Raman", "gruneisen_parameter": null, "slope_cm-1_per_GPa": null, "kinetic_energy_and_motion": "Ba 95%"}, {"frequency_cm-1": 97, "symmetry": "Bu", "allowed_in": "neither Raman nor infrared", "gruneisen_parameter": null, "slope_cm-1_per_GPa": null, "kinetic_energy_and_motion": "F 67%, Ba 33%"}, {"frequency_cm-1": 106, "symmetry": "Eu", "allowed_in": "infrared", "gruneisen_parameter": null, "slope_cm-1_per_GPa": null, "kinetic_energy_and_motion": "Ba 66%, F 28%"}, {"frequency_cm-1": 108, "symmetry": "Eg", "allowed_in": "Raman", "gruneisen_parameter": null, "slope_cm-1_per_GPa": null, "kinetic_energy_and_motion": "Ba 79%, F 21%"}, {"frequency_cm-1": 118, "symmetry": "Bu", "allowed_in": "neither Raman nor infrared", "gruneisen_parameter": null, "slope_cm-1_per_GPa": null, "kinetic_energy_and_motion": "Ba 60%, F 40%"}, {"frequency_cm-1": 125, "symmetry": "Au", "allowed_in": "infrared", "gruneisen_parameter": null, "slope_cm-1_per_GPa": null, "kinetic_energy_and_motion": "Sn 48%, F 32%, Ba 20%"}, {"frequency_cm-1": 137, "symmetry": "Bg", "allowed_in": "Raman", "gruneisen_parameter": null, "slope_cm-1_per_GPa": null, "kinetic_energy_and_motion": "Ba 98%"}, {"frequency_cm-1": 139, "symmetry": "Ag", "allowed_in": "Raman", "gruneisen_parameter": null, "slope_cm-1_per_GPa": null, "kinetic_energy_and_motion": "Ba 97%"}, {"frequency_cm-1": 141, "symmetry": "Eg", "allowed_in": "Raman", "gruneisen_parameter": null, "slope_cm-1_per_GPa": null, "kinetic_energy_and_motion": "F 83%, Ba 17%"}, {"frequency_cm-1": 145, "symmetry": "Eu", "allowed_in": "infrared", "gruneisen_parameter": null, "slope_cm-1_per_GPa": null, "kinetic_energy_and_motion": "Ba 51%, Sn 32%, F 18%"}, {"frequency_cm-1": 168, "symmetry": "Bg", "allowed_in": "Raman", "gruneisen_parameter": null, "slope_cm-1_per_GPa": null, "kinetic_energy_and_motion": "F 96%"}, {"frequency_cm-1": 171, "symmetry": "Au", "allowed_in": "infrared", "gruneisen_parameter": null, "slope_cm-1_per_GPa": null, "kinetic_energy_and_motion": "F 97%; stretches Ba–F"}, {"frequency_cm-1": 175, "symmetry": "Eg", "allowed_in": "Raman", "gruneisen_parameter": null, "slope_cm-1_per_GPa": null, "kinetic_energy_and_motion": "F 99%; stretches Ba–F"}, {"frequency_cm-1": 180, "symmetry": "Bu", "allowed_in": "neither Raman nor infrared", "gruneisen_parameter": null, "slope_cm-1_per_GPa": null, "kinetic_energy_and_motion": "F 96%; stretches Ba–F"}, {"frequency_cm-1": 185, "symmetry": "Au", "allowed_in": "infrared", "gruneisen_parameter": null, "slope_cm-1_per_GPa": null, "kinetic_energy_and_motion": "F 91%; stretches Ba–F"}, {"frequency_cm-1": 201, "symmetry": "Ag", "allowed_in": "Raman", "gruneisen_parameter": null, "slope_cm-1_per_GPa": null, "kinetic_energy_and_motion": "F 95%; stretches Ba–F"}, {"frequency_cm-1": 203, "symmetry": "Eu", "allowed_in": "infrared", "gruneisen_parameter": null, "slope_cm-1_per_GPa": null, "kinetic_energy_and_motion": "F 87%; stretches Ba–F"}, {"frequency_cm-1": 208, "symmetry": "Au", "allowed_in": "infrared", "gruneisen_parameter": null, "slope_cm-1_per_GPa": null, "kinetic_energy_and_motion": "F 91%; stretches Ba–F"}, {"frequency_cm-1": 211, "symmetry": "Eg", "allowed_in": "Raman", "gruneisen_parameter": null, "slope_cm-1_per_GPa": null, "kinetic_energy_and_motion": "F 97%; stretches Ba–F"}, {"frequency_cm-1": 231, "symmetry": "Bu", "allowed_in": "neither Raman nor infrared", "gruneisen_parameter": null, "slope_cm-1_per_GPa": null, "kinetic_energy_and_motion": "F 97%; stretches Ba–F"}, {"frequency_cm-1": 233, "symmetry": "Eu", "allowed_in": "infrared", "gruneisen_parameter": null, "slope_cm-1_per_GPa": null, "kinetic_energy_and_motion": "F 96%; stretches Ba–F"}, {"frequency_cm-1": 243, "symmetry": "Bg", "allowed_in": "Raman", "gruneisen_parameter": null, "slope_cm-1_per_GPa": null, "kinetic_energy_and_motion": "F 99%; stretches Ba–F"}, {"frequency_cm-1": 244, "symmetry": "Eg", "allowed_in": "Raman", "gruneisen_parameter": null, "slope_cm-1_per_GPa": null, "kinetic_energy_and_motion": "F 100%; stretches Ba–F"}, {"frequency_cm-1": 252, "symmetry": "Bg", "allowed_in": "Raman", "gruneisen_parameter": null, "slope_cm-1_per_GPa": null, "kinetic_energy_and_motion": "F 98%; stretches Ba–F"}, {"frequency_cm-1": 253, "symmetry": "Ag", "allowed_in": "Raman", "gruneisen_parameter": null, "slope_cm-1_per_GPa": null, "kinetic_energy_and_motion": "F 98%; stretches Ba–F"}, {"frequency_cm-1": 306, "symmetry": "Ag", "allowed_in": "Raman", "gruneisen_parameter": null, "slope_cm-1_per_GPa": null, "kinetic_energy_and_motion": "F 98%"}, {"frequency_cm-1": 306, "symmetry": "Bg", "allowed_in": "Raman", "gruneisen_parameter": null, "slope_cm-1_per_GPa": null, "kinetic_energy_and_motion": "F 99%; stretches Ba–F"}, {"frequency_cm-1": 309, "symmetry": "Eu", "allowed_in": "infrared", "gruneisen_parameter": null, "slope_cm-1_per_GPa": null, "kinetic_energy_and_motion": "F 98%; stretches Ba–F"}], "bulk_modulus_GPa": 64, "percent_change_of_axes_for_1_percent_of_volume": {"a": 0.34, "c": 0.33}}, "structure": {"cell": {"a": 9.671, "c": 6.123}, "sites": [["Ba", "8h", 0.2023, 0.3993, 0], ["Sn", "2a", 0, 0, 0], ["F", "4d", 0, 0.5, 0.25], ["F", "16i", 0.097, 0.1936, 0.2411]], "relaxed_in": "r²SCAN", "starting_structure": "a calculated one from the Alexandria database"}, "ground_state": {"method": "r²SCAN", "program": "dft", "energy_above_hull_meV_per_atom": 53, "magnetic_order": "none"}, "notes_on_the_results": {"notes": ["An imaginary frequency means that in r²SCAN the crystal would distort along that vibration. Moving the atoms along the vibration at 89i cm⁻¹ would lower the space group to I4.", "No shift counts as a value, since the structure is unstable as calculated.", "Its harmonic spectrum, by frozen waves, has a mode of 93i cm⁻¹ at q = (1/2, 0, 1/2), so the crystal may distort at 0 K, and all of this is for the undistorted structure."]}, "run_times": {"this_property": ["r²SCAN relaxation in a fixed cell, 5 runs (15 atoms, 160 k-points): from 6 s (1 step) to 12 s (3 steps) on 16 vCPUs (AMD EPYC), summing to 45 s.", "r²SCAN DFPT Γ-point phonons with their ground state, 3 runs (15 atoms, 32 k-points): 18 to 30 s each on 16 vCPUs (Intel Xeon), summing to 68 s.", "Together these used 30 vCPU-minutes."]}}